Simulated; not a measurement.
{"formula": "MgPd14Pt", "space_group": "P4/mmm", "property": "Bader charges", "method": {"name": "r²SCAN, with Bader's analysis of the density", "program": "our DFT code", "known_error": "In our tests on over 100 crystals, our DFT code's and VASP's mean charges of an element differed by 0.01 e in the median, and by about 0.3 e at most, in perchlorates, where our DFT code's match a calculation with all the electrons."}, "notes": ["Sites are numbered by element in the order of the structure's list, and are given only where an element's atoms differ by 0.05 e or more.", "A Bader charge is not an oxidation state: in a salt it's usually smaller, and in an alloy it also counts how the atoms share the space.", "Our own script averages the atoms' charges, and gives any maximum of the density on a bond between two like atoms of a non-metal or metalloid to those atoms.", "Electrons between the atoms, as in an electride, count as an atom's unless the density has a maximum there.", "The values leave out spin–orbit coupling.", "The remaining notes are on the crystal's structure and ground state.", "The magnetic orders were compared without spin–orbit coupling, which is strong on Pt, and can change which is lowest."], "caution": "The crystal's structure or ground state is in some doubt; see the notes after the results.", "values": {"mean_charges_e": {"Mg": 1.62, "Pd": -0.1, "Pt": -0.23}, "charges_of_unlike_sites_e": {"Pd1": -0.02, "Pd2": -0.01, "Pd3": -0.01, "Pd4": -0.2, "Pd5": -0.12}, "mean_basin_volumes_Å3": {"Mg": 5.3, "Pd": 15.6, "Pt": 16.9}}, "structure": {"cell": {"a": 5.52, "c": 7.879}, "sites": [["Mg", "1a", 0, 0, 0], ["Pd", "1b", 0, 0, 0.5], ["Pd", "1d", 0.5, 0.5, 0.5], ["Pd", "2e", 0, 0.5, 0.5], ["Pd", "2f", 0, 0.5, 0], ["Pd", "8r", 0.2499, 0.2499, 0.2489], ["Pt", "1c", 0.5, 0.5, 0]], "relaxed_in": "r²SCAN", "starting_structure": "a calculated one from the Alexandria database"}, "ground_state": {"method": "r²SCAN", "program": "our DFT code", "energy_above_hull_meV_per_atom": 9, "magnetic_order": "ferromagnetic"}, "notes_on_the_results": {"notes": ["The remaining notes are on the crystal's structure and ground state.", "DFT often gives a metal weak moments that the real one lacks, so this one's may not be real."]}, "run_times": {"this_property": ["Our DFT code, r²SCAN single point with Bader charges (16 atoms, 864 k-points, spin-polarised): 60 s on 16 vCPUs (AMD EPYC)."]}}